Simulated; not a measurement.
{"formula": "Rb2BaMgCl6", "space_group": "P2_1/c", "property": "Bader charges", "method": {"name": "r²SCAN+rVV10, with Bader's analysis of the density", "program": "our DFT code", "known_error": "In our tests on over 100 crystals, our DFT code's and VASP's mean charges of an element differed by 0.01 e in the median, and by about 0.3 e at most, in perchlorates, where our DFT code's match a calculation with all the electrons."}, "notes": ["A Bader charge is not an oxidation state: in a salt it's usually smaller, and in an alloy it also counts how the atoms share the space.", "Our own script averages the atoms' charges, and gives any maximum of the density on a bond between two like atoms of a non-metal or metalloid to those atoms.", "The remaining notes are on the crystal's structure and ground state.", "The gap of a halide in r²SCAN+rVV10 is typically 25 to 35% too narrow, by our tests."], "structure": {"cell": {"a": 7.388, "b": 7.705, "c": 12.908, "beta": 124.26}, "sites": [["Rb", "4e", 0.2737, 0.0648, 0.7528], ["Ba", "2a", 0, 0, 0], ["Mg", "2d", 0.5, 0, 0.5], ["Cl", "4e", 0.187, 0.0214, 0.2748], ["Cl", "4e", 0.2663, 0.6787, 0.0441], ["Cl", "4e", 0.3739, 0.2245, 0.0475]], "relaxed_in": "r²SCAN+rVV10", "starting_structure": "a calculated one from the Alexandria database"}, "values": {"mean_charges_e": {"Rb": 0.87, "Ba": 1.59, "Mg": 1.75, "Cl": -0.85}, "mean_basin_volumes_Å3": {"Rb": 28.7, "Ba": 26.7, "Mg": 5.6, "Cl": 35.4}}, "ground_state": {"method": "r²SCAN+rVV10", "program": "our DFT code", "energy_above_hull_meV_per_atom": 60, "magnetic_order": "none"}, "run_times": {"this_property": ["Our DFT code, r²SCAN+rVV10 single point with Bader charges (20 atoms, 72 k-points): 24 s on 16 vCPUs (Intel Xeon)."]}}